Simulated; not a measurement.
{"series": "AlN with 4 Mg on cation sites and 4 Si on cation sites, in a cell of 48 formula units, as a film", "what_changes": "the strain", "about": "These values are gathered from the members' own records, and the series may have further members that aren't given here. A pair of members is compared in the methods that have both. The methods disagree on it if two put it in opposite orders, each by more than any stated margin, and it's otherwise too close to tell if one is within that margin. Signs are counted likewise. A percentage is null where the mean size is within the margin. Agreement between methods doesn't show that they're right.", "quantities": [{"quantity": "the wurtzite phase's gap, in eV", "methods_and_checks": ["DFT, from structures that the learned potential PET-MAD proposed. Each semilocal functional has its own relaxations, and any other method is a single point on those of r²SCAN+rVV10. A film is a bulk cell, strained from its own composition's stress-free wurtzite phase. The gap counts a defect's level. The nearest checks against measurements follow. The HSE06 gap, against AlScN, AlBN, AlYN and ZnMgO films: 12% off on 13 values (mark 10%); the changes are 39% off; 7 of 8 go the right way. This missed our marks."], "members": [{"member": "-3%", "r²SCAN+rVV10": 4.46, "r²SCAN": 4.47, "PBEsol": 3.71, "LDA": 3.91, "HSE06": 5.25}, {"member": "-2%", "r²SCAN+rVV10": 4.41, "r²SCAN": 4.41, "PBEsol": 3.67, "LDA": 3.9, "HSE06": 5.2}, {"member": "-1%", "r²SCAN+rVV10": 4.32, "r²SCAN": 4.33, "PBEsol": 3.6, "LDA": 3.85, "HSE06": 5.11}, {"member": "0%", "r²SCAN+rVV10": 4.18, "r²SCAN": 4.19, "PBEsol": 3.47, "LDA": 3.72, "HSE06": 4.96}, {"member": "1%", "r²SCAN+rVV10": 4.02, "r²SCAN": 4.02, "PBEsol": 3.31, "LDA": 3.56, "HSE06": 4.79}, {"member": "2%", "r²SCAN+rVV10": 3.84, "r²SCAN": 3.85, "PBEsol": 3.15, "LDA": 3.39, "HSE06": 4.61}, {"member": "3%", "r²SCAN+rVV10": 3.67, "r²SCAN": 3.69, "PBEsol": 2.99, "LDA": 3.23, "HSE06": 4.44}], "agreement": {"margin": 0.03, "all methods": {"on_each_member's_sign": {"agree": 7, "disagree": 0}, "on_each_pair's_order": {"agree": 20, "disagree": 0, "too_close_to_tell": 1}}, "r²SCAN against r²SCAN+rVV10": {"on_each_member's_sign": {"agree": 7, "disagree": 0}, "on_each_pair's_order": {"agree": 21, "disagree": 0}, "mean_difference": 0.00857, "mean_absolute_difference_as_percent_of_the_mean_size": 0.2, "mean_absolute_difference_in_changes_between_members_as_percent_of_their_mean_size": 2.1}, "PBEsol against r²SCAN+rVV10": {"on_each_member's_sign": {"agree": 7, "disagree": 0}, "on_each_pair's_order": {"agree": 21, "disagree": 0}, "mean_difference": -0.714, "mean_absolute_difference_as_percent_of_the_mean_size": 17.3, "mean_absolute_difference_in_changes_between_members_as_percent_of_their_mean_size": 8.4}, "LDA against r²SCAN+rVV10": {"on_each_member's_sign": {"agree": 7, "disagree": 0}, "on_each_pair's_order": {"agree": 20, "disagree": 0, "too_close_to_tell": 1}, "mean_difference": -0.477, "mean_absolute_difference_as_percent_of_the_mean_size": 11.6, "mean_absolute_difference_in_changes_between_members_as_percent_of_their_mean_size": 12.1}, "HSE06 against r²SCAN+rVV10": {"on_each_member's_sign": {"agree": 7, "disagree": 0}, "on_each_pair's_order": {"agree": 21, "disagree": 0}, "mean_difference": 0.78, "mean_absolute_difference_as_percent_of_the_mean_size": 18.9, "mean_absolute_difference_in_changes_between_members_as_percent_of_their_mean_size": 3.1}}}, {"quantity": "the barrier to uniform reversal by the layered hexagonal structure, in meV per formula unit", "methods_and_checks": ["DFT, from structures that the learned potential PET-MAD proposed. Each semilocal functional has its own relaxations, and any other method is a single point on those of r²SCAN+rVV10. A film is a bulk cell, strained from its own composition's stress-free wurtzite phase. A barrier is its top over the starting state, so it leaves out the larger climb from any lower structure on the way. Barriers have no measured values. The nearest checks against measurements follow, for r²SCAN+rVV10. The steepest slope of a uniform reversal's energy against its polarisation, in stress-free cells, against alloy films' coercive fields: 4.0 times as large on 9 values (mark 50%). This missed our marks. In clamped AlScN it's 6 times. Films switch by nuclei and moving walls. That slope's relative changes, against those of coercive fields: the changes are 39% off; 12 of 14 go the right way. This met our marks."], "members": [{"member": "-3%", "r²SCAN+rVV10": 666.8, "r²SCAN": 664.9, "PBEsol": 627.4, "LDA": 644.5, "HSE06": 661.9}, {"member": "-2%", "r²SCAN+rVV10": 581.4, "r²SCAN": 583.1, "PBEsol": 541.1, "LDA": 553.8, "HSE06": 577.0}, {"member": "-1%", "r²SCAN+rVV10": 498.9, "r²SCAN": 503.0, "PBEsol": 459.3, "LDA": 468.1, "HSE06": 495.2}, {"member": "0%", "r²SCAN+rVV10": 420.5, "r²SCAN": 426.4, "PBEsol": 382.4, "LDA": 387.6, "HSE06": 417.6}, {"member": "1%", "r²SCAN+rVV10": 346.3, "r²SCAN": 353.6, "PBEsol": 310.1, "LDA": 312.2, "HSE06": 344.1}, {"member": "2%", "r²SCAN+rVV10": 276.0, "r²SCAN": 284.3, "PBEsol": 242.2, "LDA": 241.5, "HSE06": 274.5}, {"member": "3%", "r²SCAN+rVV10": 209.2, "r²SCAN": 218.2, "PBEsol": 178.3, "LDA": 175.1, "HSE06": 208.3}], "agreement": {"margin": 2.0, "all methods": {"on_each_member's_sign": {"agree": 7, "disagree": 0}, "on_each_pair's_order": {"agree": 21, "disagree": 0}}, "r²SCAN against r²SCAN+rVV10": {"on_each_member's_sign": {"agree": 7, "disagree": 0}, "on_each_pair's_order": {"agree": 21, "disagree": 0}, "mean_difference": 4.91, "mean_absolute_difference_as_percent_of_the_mean_size": 1.3, "mean_absolute_difference_in_changes_between_members_as_percent_of_their_mean_size": 2.3}, "PBEsol against r²SCAN+rVV10": {"on_each_member's_sign": {"agree": 7, "disagree": 0}, "on_each_pair's_order": {"agree": 21, "disagree": 0}, "mean_difference": -36.9, "mean_absolute_difference_as_percent_of_the_mean_size": 8.6, "mean_absolute_difference_in_changes_between_members_as_percent_of_their_mean_size": 2.0}, "LDA against r²SCAN+rVV10": {"on_each_member's_sign": {"agree": 7, "disagree": 0}, "on_each_pair's_order": {"agree": 21, "disagree": 0}, "mean_difference": -30.9, "mean_absolute_difference_as_percent_of_the_mean_size": 7.2, "mean_absolute_difference_in_changes_between_members_as_percent_of_their_mean_size": 2.5}, "HSE06 against r²SCAN+rVV10": {"on_each_member's_sign": {"agree": 7, "disagree": 0}, "on_each_pair's_order": {"agree": 21, "disagree": 0}, "mean_difference": -2.93, "mean_absolute_difference_as_percent_of_the_mean_size": 0.7, "mean_absolute_difference_in_changes_between_members_as_percent_of_their_mean_size": 0.9}}}, {"quantity": "the barrier on the lowest free path found, in meV per formula unit", "methods_and_checks": ["DFT, from structures that the learned potential PET-MAD proposed. Each semilocal functional has its own relaxations, and any other method is a single point on those of r²SCAN+rVV10. A film is a bulk cell, strained from its own composition's stress-free wurtzite phase. A barrier is its top over the starting state, so it leaves out the larger climb from any lower structure on the way. On a free path the rows of atoms needn't reverse in step, so its barrier depends on the cell's size. The main method is r²SCAN+rVV10. The other methods have only the saddle that is highest in the main one. Barriers have no measured values. The nearest checks against measurements follow, for r²SCAN+rVV10. The steepest slope of a uniform reversal's energy against its polarisation, in stress-free cells, against alloy films' coercive fields: 4.0 times as large on 9 values (mark 50%). This missed our marks. In clamped AlScN it's 6 times. Films switch by nuclei and moving walls. That slope's relative changes, against those of coercive fields: the changes are 39% off; 12 of 14 go the right way. This met our marks."], "members": [{"member": "-3%", "r²SCAN+rVV10": 92.8, "r²SCAN": 88.3, "PBEsol": 91.2, "LDA": 95.1, "HSE06": 89.0}, {"member": "-2%", "r²SCAN+rVV10": 90.0, "r²SCAN": 85.8, "PBEsol": 88.3, "LDA": 92.0, "HSE06": 86.5}, {"member": "-1%", "r²SCAN+rVV10": 86.7, "r²SCAN": 82.9, "PBEsol": 84.9, "LDA": 88.4, "HSE06": 83.5}, {"member": "0%", "r²SCAN+rVV10": 83.1, "r²SCAN": 79.6, "PBEsol": 81.2, "LDA": 84.4, "HSE06": 80.1}, {"member": "1%", "r²SCAN+rVV10": 83.3, "r²SCAN": 80.0, "PBEsol": 81.2, "LDA": 84.1, "HSE06": 80.5}, {"member": "2%", "r²SCAN+rVV10": 76.1, "r²SCAN": 73.2, "PBEsol": 74.0, "LDA": 76.7, "HSE06": 73.6}, {"member": "3%", "r²SCAN+rVV10": 72.6, "r²SCAN": 70.2, "PBEsol": 69.3, "LDA": 71.5, "HSE06": 70.4}], "agreement": {"margin": 2.0, "all methods": {"on_each_member's_sign": {"agree": 7, "disagree": 0}, "on_each_pair's_order": {"agree": 20, "disagree": 0, "too_close_to_tell": 1}}, "r²SCAN against r²SCAN+rVV10": {"on_each_member's_sign": {"agree": 7, "disagree": 0}, "on_each_pair's_order": {"agree": 20, "disagree": 0, "too_close_to_tell": 1}, "mean_difference": -3.51, "mean_absolute_difference_as_percent_of_the_mean_size": 4.2, "mean_absolute_difference_in_changes_between_members_as_percent_of_their_mean_size": 10.2}, "PBEsol against r²SCAN+rVV10": {"on_each_member's_sign": {"agree": 7, "disagree": 0}, "on_each_pair's_order": {"agree": 20, "disagree": 0, "too_close_to_tell": 1}, "mean_difference": -2.07, "mean_absolute_difference_as_percent_of_the_mean_size": 2.5, "mean_absolute_difference_in_changes_between_members_as_percent_of_their_mean_size": 6.7}, "LDA against r²SCAN+rVV10": {"on_each_member's_sign": {"agree": 7, "disagree": 0}, "on_each_pair's_order": {"agree": 20, "disagree": 0, "too_close_to_tell": 1}, "mean_difference": 1.09, "mean_absolute_difference_as_percent_of_the_mean_size": 1.7, "mean_absolute_difference_in_changes_between_members_as_percent_of_their_mean_size": 15.1}, "HSE06 against r²SCAN+rVV10": {"on_each_member's_sign": {"agree": 7, "disagree": 0}, "on_each_pair's_order": {"agree": 20, "disagree": 0, "too_close_to_tell": 1}, "mean_difference": -3.0, "mean_absolute_difference_as_percent_of_the_mean_size": 3.6, "mean_absolute_difference_in_changes_between_members_as_percent_of_their_mean_size": 7.8}}}, {"quantity": "the polarisation that reverses by the layered hexagonal structure, in μC/cm²", "methods_and_checks": ["DFT, from structures that the learned potential PET-MAD proposed. Each semilocal functional has its own relaxations, and any other method is a single point on those of r²SCAN+rVV10. A film is a bulk cell, strained from its own composition's stress-free wurtzite phase. The nearest checks against measurements follow, for r²SCAN+rVV10. The polarisation, against the remanent one of AlScN, AlBN, AlYN, AlGdN, GaScN and ZnMgO films: 7% off on 15 values (mark 10%); the changes are 37% off; 6 of 6 go the right way. This met our marks."], "members": [{"member": "-3%", "r²SCAN+rVV10": 150.0, "r²SCAN": 149.5, "PBEsol": 149.2, "LDA": 151.8}, {"member": "-2%", "r²SCAN+rVV10": 144.9, "r²SCAN": 144.5, "PBEsol": 144.0, "LDA": 146.5}, {"member": "-1%", "r²SCAN+rVV10": 140.0, "r²SCAN": 139.7, "PBEsol": 139.0, "LDA": 141.3}, {"member": "0%", "r²SCAN+rVV10": 135.2, "r²SCAN": 135.0, "PBEsol": 134.0, "LDA": 136.2}, {"member": "1%", "r²SCAN+rVV10": 130.4, "r²SCAN": 130.3, "PBEsol": 129.1, "LDA": 131.1}, {"member": "2%", "r²SCAN+rVV10": 125.8, "r²SCAN": 125.8, "PBEsol": 124.3, "LDA": 126.1}, {"member": "3%", "r²SCAN+rVV10": 121.1, "r²SCAN": 121.2, "PBEsol": 119.3, "LDA": 120.9}], "agreement": {"margin": 0.3, "all methods": {"on_each_member's_sign": {"agree": 7, "disagree": 0}, "on_each_pair's_order": {"agree": 21, "disagree": 0}}, "r²SCAN against r²SCAN+rVV10": {"on_each_member's_sign": {"agree": 7, "disagree": 0}, "on_each_pair's_order": {"agree": 21, "disagree": 0}, "mean_difference": -0.2, "mean_absolute_difference_as_percent_of_the_mean_size": 0.2, "mean_absolute_difference_in_changes_between_members_as_percent_of_their_mean_size": 2.1}, "PBEsol against r²SCAN+rVV10": {"on_each_member's_sign": {"agree": 7, "disagree": 0}, "on_each_pair's_order": {"agree": 21, "disagree": 0}, "mean_difference": -1.21, "mean_absolute_difference_as_percent_of_the_mean_size": 0.9, "mean_absolute_difference_in_changes_between_members_as_percent_of_their_mean_size": 3.3}, "LDA against r²SCAN+rVV10": {"on_each_member's_sign": {"agree": 7, "disagree": 0}, "on_each_pair's_order": {"agree": 21, "disagree": 0}, "mean_difference": 0.929, "mean_absolute_difference_as_percent_of_the_mean_size": 0.7, "mean_absolute_difference_in_changes_between_members_as_percent_of_their_mean_size": 6.8}}}]}